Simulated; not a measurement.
{"conductor": "CuAl2 (θ phase)", "boundary": "(112)[1-10] symmetric tilt boundary", "disorientation_deg": 59, "guest": "P in place of Cu", "series": ["The resistance that guests add to the (112)[1-10] symmetric tilt boundary of CuAl2 (θ phase)", "The resistance that P adds to conductors' grain boundaries"], "method": "Landauer transmission at zero bias between two semi-infinite perfect crystals, from plane-wave PAW DFT in our DFT code, in r²SCAN, PBEsol and LAK (the meta-GGA of Lebeda, Aschebrock and Kümmel), all on one structure. The junction's potential comes from a slab of 275 atoms, with about 15 Å or more of each crystal, k-points that span 38 Å or more, a Gaussian smearing of 0.1 eV and no search for lower electronic states. Each crystal's potential comes from a bulk run of its own. The plane waves fade out smoothly around 450 eV in r²SCAN, 360 eV in PBEsol and 570 eV in LAK. The conductance per area, G, is averaged over the electrons' energies at 300 K, with the atoms at rest, and is summed over 412 inequivalent k-points in r²SCAN, which the program refined. With G₁ and G₂ the perfect crystals' ballistic conductances, the specific resistance is 1/G − (1/G₁ + 1/G₂)/2, a formula that takes the arriving electrons' directions to be randomised. 1 fΩ m² is 10⁻¹⁵ Ω m². Those sizes and methods are of the cell with 1.21 guests per nm². The clean boundary has the same cutoffs, in its own repeat.", "structure_found_by": "The clean boundary is flat, ordered and at 0 K. 14,672 trials on interatomic potentials, ranked by the learned potential PET-MAD, proposed its forms, at the crystal's own composition. r²SCAN relaxed the best in a periodic bicrystal, whose boundaries are about 12 Å apart, and this is the lowest that ended soundly, or the simplest that ties with it. It was then set between two perfect crystals at r²SCAN's lattice, which were held at the offset of that bicrystal's grains, and r²SCAN relaxed the 18 Å between them again, in a slab with about 7 Å or more of each. At 1.21 guests per nm², a learned potential proposed the guest's sites, r²SCAN relaxed 9 of them, and the lowest sound one was taken. Every cell was relaxed as a bicrystal with guests at one of its two boundaries, whose grains could part and slide, and then between perfect crystals as the clean one was. The guests are an ordered array, and not a random one. The dilute guest had no moment over 0.1 μB, so no cell has spin.", "tests": "On 15 ordered grain boundaries in 11 conductors, 25 Å of each crystal in the slab changed the resistance by at most 0.5%. Relaxing a region about 10 Å thicker around each of those boundaries changed its resistance by at most 2%. As a second code, SIESTA with TBtrans repeated 200 of our smaller ordered boundaries in PBEsol, on the same structures and by the same formula. Of those, 95 had a guest, and 183 were drawn at random. It gave no result on 2 more. Our DFT code's whole resistance differed from SIESTA's by a median 1.3%, and by at most 20%. In seven null tests, in which the guest was the host's own atom in a shaken supercell, the resistance came within 1.5% of the clean boundary's, and our margin for a real change is twice that. Without the refined run, what the guests add in the main method moved by a median 0.2% of the clean boundary's resistance, and by at most 3%, in 51 cells of 19 cases. A null test at copper's coherent twin was then 3.6% off, so without that run the margin is 7% at a boundary that reflects under a tenth.", "lab_check": "We found no usable measurement of what a known amount of an impurity adds to a boundary's resistance. On elemental metals' clean boundaries this method missed its lab check, as in earlier studies, since real polycrystals resisted up to several times as much.", "doubts": ["Some of these results are doubtful; see the notes after them."], "the_dilute_site": {"about": "In r²SCAN, PBEsol and RPBE, on r²SCAN's structures, scaled to each method's lattice, at a fixed length and at 0 K. A negative energy favours the boundary over the guest's lowest such site in the bulk. In 20 tests, twice the area moved such an energy by about 0.04 eV on average (3 to 6% of the mean size), and by 0.2 eV at most. The lab check above isn't of these energies.", "sort": "in place of Cu", "distance_from_the_boundary's_plane_A": 0.34, "segregation_energy_eV": {"r²SCAN": -0.15, "PBEsol": -0.06, "RPBE": -0.11}}, "by_coverage": [{"guests_per_nm2": 1.21, "guests'_spacing_along_their_rows_and_between_those_A": [9.8, 8.5], "doubts": ["Some of these results are doubtful; see the notes after them."], "results": {"r²SCAN": {"specific_resistance_fOhm_m2": 0.73, "conductance_per_fOhm_m2": 0.576, "perfect_crystal's_ballistic_conductance_per_fOhm_m2": 0.994, "percent_of_channels_reflected": 42.1, "program's_estimate_of_the_k_sum's_error_in_the_conductance_percent": 0.9}, "PBEsol": {"specific_resistance_fOhm_m2": 0.648, "conductance_per_fOhm_m2": 0.6168, "perfect_crystal's_ballistic_conductance_per_fOhm_m2": 1.03, "percent_of_channels_reflected": 40.0, "program's_estimate_of_the_k_sum's_error_in_the_conductance_percent": 0.9}, "LAK": {"specific_resistance_fOhm_m2": 0.762, "conductance_per_fOhm_m2": 0.5592, "perfect_crystal's_ballistic_conductance_per_fOhm_m2": 0.974, "percent_of_channels_reflected": 42.6, "program's_estimate_of_the_k_sum's_error_in_the_conductance_percent": 0.9}}, "clean_boundary's_specific_resistance_fOhm_m2": {"r²SCAN": 0.588, "PBEsol": 0.516, "LAK": 0.612}, "added_resistance_fOhm_m2": {"r²SCAN": 0.143, "PBEsol": 0.132, "LAK": 0.149}, "added_as_percent_of_the_clean": {"r²SCAN": 24, "PBEsol": 26, "LAK": 24}, "agreement": "All 3 methods with a value have it raise the resistance, by 24% to 26%.", "in_r²SCAN": {"guest's_neighbours_within_1.25_times_its_shortest_bonds_A": {"Al": [2.37, 2.47, 2.52, 2.57, 2.59, 2.74], "Cu": [2.4]}, "widening_over_the_clean_boundary_A": 0.07, "grains'_slide_from_the_start_A": 0.17, "largest_change_in_a_distance_under_3.5_A_from_the_start_A": 0.06, "guest's_Bader_charge_e": -2.22}, "notes_on_the_results": {"doubts": ["In r²SCAN and PBEsol and LAK this cell or the clean one lacks the second, refined self-consistent run, so their difference is less sure."]}}], "the_boundary": {"about": "In r²SCAN, for the clean boundary in the periodic bicrystal. A bond joins unlike atoms within 3.2 Å. An atom is disturbed if its neighbours lie, as a root mean square, over a tenth of the shortest bond from their places in either grain. So small an energy is sensitive to the k-points. ", "lattice_constants_A": [6.001, 6.001, 4.8], "energy_J_m2": 0.232, "excess_volume_A3_per_A2": 0.06, "repeat's_area_A2": 82.8, "the_boundary's_plane_is": "no mirror or glide plane", "disturbed_atoms_per_nm2": 41.1, "net_bonds_missing_per_nm2": -7.3, "shortest_distances_A": {"bicrystal": {"Al–Al": 2.61, "Al–Cu": 2.39, "Cu–Cu": 2.39}, "bulk": {"Al–Al": 2.7, "Al–Cu": 2.56, "Cu–Cu": 2.4}}}, "structure_at_1.21_guests_per_nm2": {"guest's_place_among_the_atoms_between_counted_from_0": 54, "repeat_in_the_plane_A": [[8.4873, 4.8752, 0.0], [0.0, 9.7504, 0.0]], "lower_crystal": {"fills_the_heights_below_A": 3.456, "vectors_A": [[0.0, 4.8752, 0.0], [-8.4873, 0.0, 0.0], [4.2436, -1.1814, 2.089]], "atoms_A": [["Cu", 3.229, 9.713, 5.877], ["Cu", 3.229, 8.531, 7.966], ["Al", 1.107, 13.327, 6.543], ["Al", 5.351, 9.793, 7.301], ["Al", 3.999, 12.15, 5.877], ["Al", 2.459, 10.969, 7.966]]}, "atoms_between_A": [["Cu", 3.229, 6.02, 3.787], ["Al", 2.465, 8.458, 3.784], ["Cu", 3.226, 10.896, 3.783], ["Al", 2.464, 3.582, 3.781], ["Cu", 7.475, 6.026, 3.77], ["Al", 8.244, 8.461, 3.77], ["Cu", 7.475, 10.897, 3.777], ["Al", 8.244, 13.335, 3.77], ["Al", 5.348, 9.642, 4.443], ["Al", 5.347, 4.766, 4.441], ["Al", 1.105, 1.234, 5.21], ["Al", 1.109, 6.105, 5.203], ["Cu", 7.465, 4.852, 5.845], ["Al", 6.701, 7.286, 5.849], ["Cu", 7.468, 9.731, 5.865], ["Al", 6.695, 12.168, 5.854], ["Cu", 3.23, 9.725, 5.878], ["Al", 3.995, 2.403, 5.877], ["Cu", 3.226, 4.84, 5.881], ["Al", 3.999, 7.288, 5.879], ["Al", 1.104, 8.467, 6.486], ["Al", 1.102, 3.583, 6.505], ["Al", 5.338, 4.943, 7.278], ["Al", 5.345, 9.825, 7.289], ["Al", 8.288, 11.025, 7.905], ["Cu", 7.468, 8.502, 7.926], ["Cu", 7.468, 13.423, 7.935], ["Al", 8.229, 6.126, 7.941], ["Al", 2.478, 6.12, 7.954], ["Cu", 3.22, 3.645, 7.974], ["Al", 2.428, 10.995, 7.964], ["Cu", 3.227, 8.541, 7.977], ["Al", 5.358, 12.189, 8.636], ["Al", 5.334, 7.263, 8.636], ["Al", 1.09, 8.757, 9.27], ["Al", 1.083, 3.623, 9.308], ["Al", 6.757, 9.867, 9.808], ["Al", 6.623, 4.923, 9.907], ["Al", 3.872, 4.904, 10.028], ["Al", 3.949, 9.786, 10.021], ["Cu", 7.491, 12.227, 10.125], ["Cu", 3.222, 2.43, 10.129], ["Cu", 3.185, 7.397, 10.141], ["Cu", 7.404, 7.353, 10.161], ["Al", 1.083, 6.085, 10.527], ["Al", 1.156, 1.487, 11.15], ["Al", 5.304, 11.701, 11.359], ["Al", 5.36, 6.75, 11.509], ["Al", 0.282, 8.786, 11.794], ["Al", -0.032, 3.958, 11.862], ["Cu", 5.919, 9.223, 11.975], ["Cu", 3.023, 6.055, 12.185], ["Al", 3.08, 3.457, 12.361], ["Al", 3.28, 8.533, 12.394], ["P", 6.528, 4.676, 12.478], ["Al", 7.571, 11.311, 12.79], ["Al", 7.401, 6.582, 13.585], ["Cu", 5.327, 12.699, 13.629], ["Cu", 1.079, 2.748, 13.681], ["Cu", 1.19, 7.646, 13.714], ["Cu", 5.251, 7.767, 13.846], ["Al", 1.541, 5.209, 13.869], ["Al", 1.84, 10.177, 13.892], ["Al", 4.601, 10.288, 13.925], ["Al", 4.419, 5.381, 14.077], ["Al", 7.375, 9.154, 14.541], ["Al", 7.503, 13.579, 14.643], ["Al", 3.191, 2.798, 15.149], ["Al", 3.203, 7.662, 15.322], ["Cu", 1.105, 8.881, 15.913], ["Cu", 1.031, 3.981, 15.918], ["Cu", 5.316, 4.011, 15.932], ["Al", 0.31, 6.467, 15.955], ["Al", 0.294, 1.581, 15.965], ["Al", 6.114, 11.396, 15.962], ["Cu", 5.298, 8.968, 15.967], ["Al", 6.068, 6.522, 15.999], ["Al", 3.167, 5.29, 16.609], ["Al", 3.187, 10.242, 16.61], ["Al", 7.424, 8.831, 17.395], ["Al", 7.432, 13.694, 17.422], ["Cu", 1.06, 10.079, 18.021], ["Cu", 1.071, 5.204, 18.02], ["Al", 1.836, 2.769, 18.019], ["Al", 1.84, 7.646, 18.035], ["Cu", 5.298, 5.218, 18.026], ["Al", 4.534, 2.783, 18.024], ["Al", 4.537, 7.675, 18.053], ["Cu", 5.312, 10.11, 18.055], ["Al", 7.427, 6.473, 18.703], ["Al", 7.44, 11.349, 18.707], ["Al", 3.182, 10.016, 19.456], ["Al", 3.186, 5.127, 19.451], ["Cu", 5.307, 11.273, 20.126], ["Al", 6.086, 8.83, 20.132], ["Cu", 5.306, 6.391, 20.12], ["Al", 6.074, 3.956, 20.127], ["Cu", 1.062, 1.513, 20.114], ["Al", 0.29, 8.824, 20.125], ["Cu", 1.071, 6.385, 20.118], ["Al", 0.303, 3.947, 20.117], ["Al", 3.187, 7.641, 20.806], ["Al", 3.183, 2.766, 20.805]], "upper_crystal": {"fills_the_heights_above_A": 21.161, "vectors_A": [[0.0, -4.8752, 0.0], [8.4873, 0.0, 0.0], [-4.2436, 1.1814, 2.089]], "atoms_A": [["Cu", 5.31, 10.077, 18.028], ["Cu", 5.31, 11.258, 20.117], ["Al", 7.432, 6.463, 18.693], ["Al", 3.188, 9.997, 19.452], ["Al", 4.54, 7.639, 18.028], ["Al", 6.08, 8.82, 20.117]]}}, "notes_on_the_results": {"doubts": ["Its disturbed atoms lie in separate layers, or spread over more than 9 Å, so it may include a fault beside the named boundary, and its values are those of the whole.", "Few or none of the search's random starts led straight to this form, so a lower one may well exist."]}, "run_times": ["r²SCAN relaxation between two leads, in our DFT code (179 atoms): 13 s on one H200.", "r²SCAN relaxation of a bicrystal and its third vector, in our DFT code, 2 runs (138 atoms): 86 to 137 s each on 32 vCPUs (Intel Xeon).", "r²SCAN relaxation between two leads, in our DFT code (179 atoms): 215 s on 32 vCPUs (AMD EPYC 9755).", "r²SCAN transmission in our DFT code (275 atoms): 301 s on one H100.", "PBEsol transmission in our DFT code (275 atoms): 2,404 s on 32 vCPUs (AMD EPYC).", "LAK transmission in our DFT code (275 atoms): 33,230 s on 32 vCPUs (Intel Xeon).", "r²SCAN transmission in our DFT code (275 atoms): 11,443 s on 32 vCPUs (Intel Xeon).", "PBEsol transmission in our DFT code (275 atoms): 301 s on one H100.", "LAK transmission in our DFT code (275 atoms): 427 s on one H100."]}